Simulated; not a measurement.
{"formula": "CuAlCl4", "space_group": "P-42c", "property": "point defect", "of": {"defect": "interstitial Al"}, "method": {"name": "r²SCAN supercell at one k-point, searched from several starting structures in PBEsol, corrected for its size, and set against HSE06's band edges", "program": "VASP 6.6.1, with our DFT code for the band edges and the permittivity, and pydefect 0.10.1 for the correction"}, "notes": ["Charges from +3 to −3 were calculated, in a supercell of 48 atoms whose images lie 10.9 Å apart. There, at one mean-value k-point, away from Γ, VASP relaxed 17 defect structures with PBEsol, and then, with r²SCAN, the best at each charge that the defect held. A relaxation stops, often at its first step in the second functional, once it is predicted to gain under 4 meV more in the first or 8 meV in the second, and that gain is counted. One that runs out of steps may have up to 50 meV left. The size correction (after Kumagai and Oba) uses a static permittivity of 4.1 to 5.4 by axis.", "Each charge's spin was chosen at a k-point that splits degenerate levels, and in PBEsol unless another came close there, so a higher one may be the true one. Only its likeliest places were calculated, so a lower one may have been missed. Only the nearest neighbours are listed, so longer bonds may be left out.", "The remaining notes are on the crystal's structure and ground state.", "r²SCAN puts Cu's and Ag's filled d levels too high, so such a compound's gap is typically 1 to 2 eV too narrow, and can close."], "caution": "Some of these results are doubtful; see the notes after them.", "values": {"stable_charges": null, "transition_levels": null, "formation_energy_with_fermi_level_at_valence_band_top_eV": null, "formation_energy_with_fermi_level_in_mid_gap_eV": null}, "structure": {"cell": {"a": 5.432, "c": 10.016}, "sites": [["Cu", "2e", 0, 0, 0], ["Al", "2b", 0.5, 0, 0.25], ["Cl", "8n", 0.2329, 0.2711, 0.6278]], "relaxed_in": "r²SCAN", "starting_structure": "a calculated one from the Materials Project"}, "ground_state": {"method": "r²SCAN", "program": "our DFT code", "energy_above_hull_meV_per_atom": 0, "magnetic_order": "none"}, "notes_on_the_results": {"notes": ["The band edges are HSE06's, by our DFT code, 4.5 eV apart. Aligned by the mean electrostatic potential, HSE06's valence-band top lies 1.21 eV below r²SCAN's, and its conduction-band bottom 0.23 eV above r²SCAN's, whose gap is 3.05 eV with the supercell's settings. Unless it is said below, a deep level stays put while those edges move, so its depth changes by that edge's shift.", "The defect's levels aren't settled, since at a charge of −1, −2 and −3 the whole cell rearranged. Started from the same rearrangement, the perfect supercell gains nothing that matters in PBEsol, so the rearrangement is the defect's own, and reaches too far for this cell.", "The study goes on without counting those runs of the defect, so none of the numbers below is settled. That leaves no calculated state at a charge of −2 and −3, though one there may be stable. It may lie far lower, so any formation energy below may be far too high, and any charge beyond those that were calculated is a guess. As the Fermi level rises through the gap, the defect's charge goes from +3 to +1, then 0, then −1. (+3/+1) lies 0.69 eV above the valence-band top and 3.81 eV below the conduction-band bottom. It takes more than one electron at once, but there the charge +2 lies 0.04 eV higher, so near that a negative U isn't shown. (+1/0) lies 2.60 eV above the valence-band top and 1.89 eV below the conduction-band bottom. (0/−1) lies 2.78 eV above the valence-band top and 1.71 eV below the conduction-band bottom.", "At a charge of +3, it has 4 Cl at 2.18 Å, and 4 Cu atoms have moved 0.8 Å away from it. At a charge of +1, it has 1 Cu at 2.33 Å and 1 Cl at 2.39 Å, and 2 Cl atoms have moved 0.7 to 0.8 Å away from it. At a charge of 0, with one unpaired electron and 44% of the atoms' spin on one Al, it has 1 Cu at 2.30 Å and 2 Cl at 2.48 to 2.57 Å, and 2 Cl atoms have moved 0.8 to 0.9 Å away from it. At a charge of −1, it has 2 Cl at 2.23 to 2.34 Å, 1 Cu at 2.34 Å and 1 Al at 2.46 Å, and 3 Cl atoms have moved 1.0 to 1.3 Å off their sites.", "Formation energy, not settled: 6.07 eV with the Fermi level in mid-gap (2.45 eV at the valence-band top and 4.71 eV at the conduction-band bottom), under the conditions of growth that favour the defect most, with a chemical potential, counted from the element at 0 K, of −3.33 eV for Al, in equilibrium with elemental Cu and solid AlCl₃ from the Materials Project. Under the conditions that favour it least, it costs 0.25 eV more.", "At a charge of 0 the defect can capture a hole from the valence-band top, which frees 2.60 eV. Its luminescence isn't settled, since its levels aren't, so these numbers are only for information. The atoms then move, by 9.5 amu^½ Å in mass-weighted distance, and give 1.16 eV to phonons, so the emission peaks at 1.44 eV. Of that relaxation, 0.22 eV is the correction for the cell's size, mostly for the ions' polarisation beyond it. The motion and its forces are only those within the cell. By the forces that set off that motion, the phonons' mean energy is 23 meV, and so the Huang–Rhys factor is 51. That makes the band 0.38 eV wide at half its height in the cold, and 0.59 eV at 300 K. The two states' parabolas cross 0.45 eV up, which is the classical barrier to capture without light. Any error in HSE06's gap passes into these energies.", "At a charge of −1, −2 and −3 at least one starting structure didn't settle, or rearranged the whole cell, and is left out.", "These further numbers aren't settled. States at a charge of −1, −2 and −3 aren't counted, since the whole cell rearranged. If they are counted, then by r²SCAN's own states, at +3, +2, +1, 0, −1, −2 and −3, (+1/−1) lies 2.14 eV below the conduction-band bottom, (−1/−3) lies 0.33 eV below the conduction-band bottom and the uncounted state at a charge of −2 misses being stable by 1.39 eV."], "on_the_method": {"known_error": "This sort of defect wasn't checked systematically, but donors' levels deeper than 0.1 eV were 0.4 eV from measured ones on average, and anion vacancies' 0.6 eV; formation energies were 0.5 eV off for Schottky and Frenkel pairs, nearly all in halides, and a like calculation of neutral oxygen vacancies was 0.8 eV off."}}, "run_times": {"this_property": ["Our DFT code, r²SCAN single point (12 atoms, 36 k-points): 6 s on 4 vCPUs (Intel Xeon 6975P-C).", "Our DFT code, HSE06 single point with band energies (12 atoms, 18 k-points, bands at 1 k-point): 29 s on 16 vCPUs (AMD EPYC).", "Our DFT code, r²SCAN single point with band energies (12 atoms, 64 k-points, bands at 4 k-points): 13 s on 4 vCPUs (AMD EPYC).", "Our DFT code, r²SCAN DFPT Γ-point phonons, permittivity and Born charges with their ground state (12 atoms, 36 k-points, further k-points of its own for the field's response): 62 s on 4 vCPUs (Intel Xeon 6975P-C).", "pydefect, finite-size charge corrections, 24 runs: 2 to 4 s each on 4 vCPUs (Intel Xeon), summing to 70 s.", "Its runs, timed or not, include those on the perfect crystal, and any on an element, but not those behind its hull of competing phases."]}}